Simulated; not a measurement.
{"formula": "Ba2InZrO6", "space_group": "Fm-3m", "property": "magnetic moments under pressure", "method": {"name": "r²SCAN, from cells of slightly less and more volume with the shape and atoms relaxed, at 0 K", "program": "dft", "known_error": "In our tests of r²SCAN on three strongly magnetic metals, the net moment's fall with pressure was within 12% of the measured one in two of them, but three times too small in YFe₂, and in 29 crystals whose d ln m/d ln V was 1 or more, another meta-GGA found no magnetic order in half, and typically differed by a factor of two in the rest."}, "notes": ["The remaining notes are on the crystal's structure and ground state.", "r²SCAN can give a metal moments that are too large, or that the real one lacks, and can choose the wrong order."], "caution": "The crystal's structure or ground state is in some doubt; see the notes after the results.", "values": {"log_moment_slope_with_log_volume": 0.41, "hydrostatic_bulk_modulus_GPa": 126}, "structure": {"cell": {"a": 8.451}, "sites": [["Ba", "8c", 0.25, 0.25, 0.25], ["In", "4a", 0, 0, 0], ["Zr", "4b", 0.5, 0.5, 0.5], ["O", "24e", 0.2538, 0, 0]], "relaxed_in": "r²SCAN", "starting_structure": "a calculated one from the Materials Project"}, "ground_state": {"method": "r²SCAN", "program": "dft", "energy_above_hull_meV_per_atom": 67, "magnetic_order": "ferromagnetic"}, "notes_on_the_results": {"notes": ["With 2% less and more volume (steps of 0.02 in ln V), and the shape and atoms relaxed, in the same magnetic order, the pressure changes by +2.62 and −2.40 GPa, which is a bulk modulus of 126 GPa.", "The integral of the spin density's size, which is 0.12 μB per atom, changes by −0.79% when squeezed and by +0.87% when stretched, so d ln m/d ln V is 0.41. The net moment doesn't change.", "The remaining notes are on the crystal's structure and ground state.", "The crystal's carriers and moments are those of holes in its anions' p bands. A functional without exact exchange spreads such holes too far, and so can a hybrid on the same symmetric structure. A real crystal would probably trap them, on single anions or in bonds between two, and not be a magnetic metal."]}, "run_times": {"this_property": ["r²SCAN relaxation in a fixed cell, 3 runs (10 atoms, 9×9×9 k-mesh, spin-polarised): from 11 s (3 steps) to 22 s (2 steps) on 16 vCPUs (Intel Xeon), summing to 44 s."]}}